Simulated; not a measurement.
{"formula": "Ca4MgAl2Si3O14", "space_group": "P1", "property": "band gap under pressure", "method": {"name": "r²SCAN, from cells of slightly less and more volume with the shape and atoms relaxed, at 0 K", "program": "dft", "known_error": "In our tests of r²SCAN on nine mostly stiff crystals without moments, the gap's dE/d ln V was on average 1.0 eV from the measured one and its dE/dP 7 meV per GPa, though a soft crystal's error per GPa can be many times that."}, "notes": ["The remaining notes are on the crystal's structure and ground state.", "The gap in r²SCAN is typically 20 to 30% too narrow, by our tests."], "values": {"gap_slope_with_pressure_meV_per_GPa": 24.5, "gap_slope_with_log_volume_eV": -2.44, "least_direct_gap_slope_with_log_volume_eV": -2.73, "hydrostatic_bulk_modulus_GPa": 99.5}, "structure": {"cell": {"a": 5.023, "b": 7.742, "c": 7.777, "alpha": 90.12, "beta": 89.68, "gamma": 89.62}, "sites": [["Ca", "1a", 0, 0, 0], ["Ca", "1a", 0.0238, 0.3421, 0.332], ["Ca", "1a", 0.0233, 0.849, 0.5247], ["Ca", "1a", 0.0347, 0.5292, 0.8442], ["Mg", "1a", 0.5222, 0.1776, 0.6641], ["Al", "1a", 0.5291, 0.6765, 0.1741], ["Al", "1a", 0.5688, 0.8137, 0.8133], ["Si", "1a", 0.4626, 0.0313, 0.3042], ["Si", "1a", 0.4741, 0.3224, 0.0303], ["Si", "1a", 0.585, 0.5349, 0.5222], ["O", "1a", 0.2275, 0.8096, 0.8139], ["O", "1a", 0.266, 0.5389, 0.5169], ["O", "1a", 0.3056, 0.0904, 0.477], ["O", "1a", 0.3316, 0.2924, 0.8483], ["O", "1a", 0.3312, 0.4989, 0.1093], ["O", "1a", 0.3242, 0.8483, 0.2467], ["O", "1a", 0.3469, 0.168, 0.1556], ["O", "1a", 0.7083, 0.6628, 0.6683], ["O", "1a", 0.7283, 0.6058, 0.3442], ["O", "1a", 0.7257, 0.7455, 0.0046], ["O", "1a", 0.7294, 0.3513, 0.5545], ["O", "1a", 0.7383, 0.9995, 0.7567], ["O", "1a", 0.7804, 0.0276, 0.3053], ["O", "1a", 0.792, 0.3239, 0.039]], "relaxed_in": "r²SCAN", "starting_structure": "a calculated one from the Materials Project"}, "ground_state": {"method": "r²SCAN", "program": "dft", "energy_above_hull_meV_per_atom": 35, "band_gap_eV": 5.01, "magnetic_order": "none"}, "notes_on_the_results": {"notes": ["With 2% less and more volume (steps of 0.02 in ln V), and the shape and atoms relaxed, the pressure changes by +2.08 and −1.90 GPa, which is a bulk modulus of 99.5 GPa. Each 1% of volume changes a by 0.39%, b by 0.32% and c by 0.29%, and the angles too.", "The r²SCAN gap changes by +48 meV when squeezed and by −49 meV when stretched, so dE/d ln V is −2.44 eV and dE/dP is 24.5 meV per GPa.", "The least direct gap changes by +52 meV when squeezed and by −57 meV when stretched, so its dE/d ln V is −2.73 eV and its dE/dP is 27.4 meV per GPa."]}, "run_times": {"this_property": ["r²SCAN relaxation in a fixed cell, 9 runs (24 atoms, 128 k-points): from 32 s (2 steps) to 82 s (6 steps) on 16 vCPUs (AMD EPYC), summing to 8.5 min.", "r²SCAN single point with band energies, 3 runs (24 atoms): from 13 s (36 k-points, bands at 36 k-points) to 19 s (32 k-points, bands at 67 k-points) on 16 vCPUs (AMD EPYC), summing to 47 s.", "Together these used 2.5 vCPU-hours."]}}